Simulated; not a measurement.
{"series": "Ions by the loss of Cl from MCl5(SMe2), in the gas", "what_changes": "the central atom, M", "about": "These values are gathered from the members' own records, and the series may have further members that aren't given here. A pair of members is compared in the methods that have both. The methods disagree on it if two put it in opposite orders, each by more than any stated margin, and it's otherwise too close to tell if one is within that margin. Signs are counted likewise. A percentage is null where the mean size is within the margin. Agreement between methods doesn't show that they're right.", "quantities": [{"quantity": "the threshold at 0 K of dissociative attachment, with the electron on what is lost, in eV", "methods_and_checks": ["A threshold is the least energy that an electron has to bring for the parts at rest, with no barrier or resonance calculated, and a negative one means that the step gives out energy. Single points in PySCF, in a triple-zeta basis with diffuse functions (quadruple zeta for CCSD(T)), on ωB97X-D3(BJ) structures, with a shared spin–orbit shift and, unless the value is vertical, zero-point energy. A member may never have been made. Each ion has the lowest form that any start reached. Other isomers weren't searched for, and may lie lower. Thresholds of attachment aren't checked against measurements."], "members": [{"member": "e⁻ + NbCl5(SMe2) → NbCl4(SMe2) + Cl⁻", "ωB97M-V": -0.88, "PBE0-D3(BJ)": -0.67, "r²SCAN-D4": -0.48, "B2GP-PLYP-D3(BJ)": -0.5}, {"member": "e⁻ + TaCl5(SMe2) → TaCl4(SMe2) + Cl⁻", "ωB97M-V": -0.08, "PBE0-D3(BJ)": 0.09, "r²SCAN-D4": 0.2, "B2GP-PLYP-D3(BJ)": 0.23}, {"member": "e⁻ + MoCl5(SMe2) → MoCl4(SMe2) + Cl⁻", "ωB97M-V": -2.05, "PBE0-D3(BJ)": -1.77, "r²SCAN-D4": -1.57, "B2GP-PLYP-D3(BJ)": -1.6}, {"member": "e⁻ + WCl5(SMe2) → WCl4(SMe2) + Cl⁻", "ωB97M-V": -1.1, "PBE0-D3(BJ)": -0.86, "r²SCAN-D4": -0.74, "B2GP-PLYP-D3(BJ)": -0.75}], "agreement": {"margin": 0.05, "all methods": {"on_each_member's_sign": {"agree": 3, "disagree": 1}, "on_each_pair's_order": {"agree": 6, "disagree": 0}}, "PBE0-D3(BJ) against ωB97M-V": {"on_each_member's_sign": {"agree": 3, "disagree": 1}, "on_each_pair's_order": {"agree": 6, "disagree": 0}, "mean_difference": 0.225, "mean_absolute_difference_as_percent_of_the_mean_size": 21.9, "mean_absolute_difference_in_changes_between_members_as_percent_of_their_mean_size": 5.9}, "r²SCAN-D4 against ωB97M-V": {"on_each_member's_sign": {"agree": 3, "disagree": 1}, "on_each_pair's_order": {"agree": 6, "disagree": 0}, "mean_difference": 0.38, "mean_absolute_difference_as_percent_of_the_mean_size": 37.0, "mean_absolute_difference_in_changes_between_members_as_percent_of_their_mean_size": 10.4}, "B2GP-PLYP-D3(BJ) against ωB97M-V": {"on_each_member's_sign": {"agree": 3, "disagree": 1}, "on_each_pair's_order": {"agree": 6, "disagree": 0}, "mean_difference": 0.372, "mean_absolute_difference_as_percent_of_the_mean_size": 36.3, "mean_absolute_difference_in_changes_between_members_as_percent_of_their_mean_size": 7.3}}}, {"quantity": "the threshold at 0 K of dissociative ionisation, in eV", "methods_and_checks": ["A threshold is the least energy that an electron has to bring for the parts at rest, with no barrier or resonance calculated, and a negative one means that the step gives out energy. Single points in PySCF, in a triple-zeta basis with diffuse functions (quadruple zeta for CCSD(T)), on ωB97X-D3(BJ) structures, with a shared spin–orbit shift and, unless the value is vertical, zero-point energy. A member may never have been made. Each ion has the lowest form that any start reached. Other isomers weren't searched for, and may lie lower. The check that follows covers only the members that are marked as within it. On 16 measured thresholds of dissociative ionisation (of halomethanes, three hydrides and three carbonyls), ωB97M-V is off by a mean of 0.25 eV (2.1%), which passes the limit of 3% that was set beforehand, as do its trends."], "members": [{"member": "e⁻ + NbCl5(SMe2) → NbCl4(SMe2)⁺ + Cl + 2 e⁻", "ωB97M-V": 10.13, "PBE0-D3(BJ)": 10.06, "r²SCAN-D4": 10.11, "B2GP-PLYP-D3(BJ)": 10.09}, {"member": "e⁻ + TaCl5(SMe2) → TaCl4(SMe2)⁺ + Cl + 2 e⁻", "ωB97M-V": 10.27, "PBE0-D3(BJ)": 10.18, "r²SCAN-D4": 10.22, "B2GP-PLYP-D3(BJ)": 10.22}, {"member": "e⁻ + MoCl5(SMe2) → MoCl4(SMe2)⁺ + Cl + 2 e⁻", "ωB97M-V": 9.93, "PBE0-D3(BJ)": 9.88, "r²SCAN-D4": 9.92, "B2GP-PLYP-D3(BJ)": 9.9}, {"member": "e⁻ + WCl5(SMe2) → WCl4(SMe2)⁺ + Cl + 2 e⁻", "ωB97M-V": 10.15, "PBE0-D3(BJ)": 10.09, "r²SCAN-D4": 10.1, "B2GP-PLYP-D3(BJ)": 10.11}], "agreement": {"margin": 0.05, "all methods": {"on_each_member's_sign": {"agree": 4, "disagree": 0}, "on_each_pair's_order": {"agree": 5, "disagree": 0, "too_close_to_tell": 1}}, "PBE0-D3(BJ) against ωB97M-V": {"on_each_member's_sign": {"agree": 4, "disagree": 0}, "on_each_pair's_order": {"agree": 5, "disagree": 0, "too_close_to_tell": 1}, "mean_difference": -0.0675, "mean_absolute_difference_as_percent_of_the_mean_size": 0.7, "mean_absolute_difference_in_changes_between_members_as_percent_of_their_mean_size": 12.5}, "r²SCAN-D4 against ωB97M-V": {"on_each_member's_sign": {"agree": 4, "disagree": 0}, "on_each_pair's_order": {"agree": 5, "disagree": 0, "too_close_to_tell": 1}, "mean_difference": -0.0325, "mean_absolute_difference_as_percent_of_the_mean_size": 0.3, "mean_absolute_difference_in_changes_between_members_as_percent_of_their_mean_size": 14.4}, "B2GP-PLYP-D3(BJ) against ωB97M-V": {"on_each_member's_sign": {"agree": 4, "disagree": 0}, "on_each_pair's_order": {"agree": 5, "disagree": 0, "too_close_to_tell": 1}, "mean_difference": -0.04, "mean_absolute_difference_as_percent_of_the_mean_size": 0.4, "mean_absolute_difference_in_changes_between_members_as_percent_of_their_mean_size": 5.8}}}, {"quantity": "the threshold at 0 K of dissociative attachment, with the electron on what remains, in eV", "methods_and_checks": ["A threshold is the least energy that an electron has to bring for the parts at rest, with no barrier or resonance calculated, and a negative one means that the step gives out energy. Single points in PySCF, in a triple-zeta basis with diffuse functions (quadruple zeta for CCSD(T)), on ωB97X-D3(BJ) structures, with a shared spin–orbit shift and, unless the value is vertical, zero-point energy. A member may never have been made. Each ion has the lowest form that any start reached. Other isomers weren't searched for, and may lie lower. Thresholds of attachment aren't checked against measurements."], "members": [{"member": "e⁻ + NbCl5(SMe2) → NbCl4(SMe2)⁻ + Cl", "note": "ωB97M-V lies 0.33 eV outside the other functionals' range for this value, so the main value is unsure. In smaller compounds of transition metals where it did so, CCSD(T) usually lay towards the others.", "ωB97M-V": 0.22, "PBE0-D3(BJ)": 0.55, "r²SCAN-D4": 0.88, "B2GP-PLYP-D3(BJ)": 0.75}, {"member": "e⁻ + TaCl5(SMe2) → TaCl4(SMe2)⁻ (rearranged) + Cl", "note": "TaCl4(SMe2)⁻ has 1 stretched or broken C–S bond (2.80 Å) and 1 new Ta–C contact at a bonding distance (2.19 Å). So this value isn't comparable with an intact ion's. That form came from a start with a ligand already split, which anions with most other ligands didn't have.", "ωB97M-V": 0.65, "PBE0-D3(BJ)": 0.77, "r²SCAN-D4": 0.75, "B2GP-PLYP-D3(BJ)": 0.7}, {"member": "e⁻ + MoCl5(SMe2) → MoCl4(SMe2)⁻ + Cl", "note": "ωB97M-V lies 0.45 eV outside the other functionals' range for this value, so the main value is unsure. In smaller compounds of transition metals where it did so, CCSD(T) usually lay towards the others.", "ωB97M-V": -1.33, "PBE0-D3(BJ)": -0.88, "r²SCAN-D4": -0.49, "B2GP-PLYP-D3(BJ)": -0.67}, {"member": "e⁻ + WCl5(SMe2) → WCl4(SMe2)⁻ (rearranged) + Cl", "note": "WCl4(SMe2)⁻ has 1 stretched or broken C–S bond (3.41 Å) and 1 new W–C contact at a bonding distance (2.16 Å). So this value isn't comparable with an intact ion's. That form came from a start with a ligand already split, which anions with most other ligands didn't have. The quartet of WCl4(SMe2)⁻ lies too close to its doublet to be sure of its spin.", "ωB97M-V": 0.16, "PBE0-D3(BJ)": 0.31, "r²SCAN-D4": 0.28, "B2GP-PLYP-D3(BJ)": 0.2}], "agreement": {"margin": 0.05, "all methods": {"on_each_member's_sign": {"agree": 4, "disagree": 0}, "on_each_pair's_order": {"agree": 5, "disagree": 1}}, "PBE0-D3(BJ) against ωB97M-V": {"on_each_member's_sign": {"agree": 4, "disagree": 0}, "on_each_pair's_order": {"agree": 6, "disagree": 0}, "mean_difference": 0.263, "mean_absolute_difference_as_percent_of_the_mean_size": 44.5, "mean_absolute_difference_in_changes_between_members_as_percent_of_their_mean_size": 19.5}, "r²SCAN-D4 against ωB97M-V": {"on_each_member's_sign": {"agree": 4, "disagree": 0}, "on_each_pair's_order": {"agree": 5, "disagree": 1}, "mean_difference": 0.43, "mean_absolute_difference_as_percent_of_the_mean_size": 72.9, "mean_absolute_difference_in_changes_between_members_as_percent_of_their_mean_size": 46.0}, "B2GP-PLYP-D3(BJ) against ωB97M-V": {"on_each_member's_sign": {"agree": 4, "disagree": 0}, "on_each_pair's_order": {"agree": 5, "disagree": 0, "too_close_to_tell": 1}, "mean_difference": 0.32, "mean_absolute_difference_as_percent_of_the_mean_size": 54.2, "mean_absolute_difference_in_changes_between_members_as_percent_of_their_mean_size": 39.0}}}]}